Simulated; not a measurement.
{"formula": "Ba2VO4", "space_group": "P2_1/c", "property": "magnetic ground state among collinear orders", "method": {"name": "r²SCAN+U (U = 1 eV on V)", "program": "dft", "known_error": "On oxides and halides with a U in our tests, it told rightly whether a magnet has a net moment or is an antiferromagnet in 158 of 184, missed measured ordered moments by 0.3 μB on average, and gave an order to 10 of 11 that really have none."}, "notes": ["The moments are spins alone, and a site's is that within a sphere whose radius is about 0.4 of its atom's shortest bond.", "A U can give moments to a compound with one d electron that really has none, as it does the metal SrVO₃, and VO₂, whose ions really pair."], "caution": "Some of these results are doubtful; see the notes after them.", "values": {"magnetic_order": "ferromagnetic", "kind_of_order_is_decided_in_this_method": false, "net_moment_μB_per_formula_unit": 1.0, "magnetisation_T": 0.096, "site_moments_μB": {"V": 0.69}, "list_of_orders": [{"order": "spins opposed in all of the V–V pairs at 4.72 Å, all at 5.00 Å and half at 5.18 Å", "energy_meV_per_magnetic_atom": -0.4}, {"order": "spins opposed in all of the V–V pairs at 4.72 Å, none at 5.00 Å and all at 5.18 Å", "energy_meV_per_magnetic_atom": -0.3}, {"order": "spins opposed in all of the V–V pairs at 4.72 Å, none at 5.00 Å and half at 5.18 Å", "energy_meV_per_magnetic_atom": -0.2}, {"order": "spins opposed in all of the V–V pairs at 4.72 Å, all at 5.00 Å and none at 5.18 Å", "energy_meV_per_magnetic_atom": -0.2}, {"order": "parallel spins", "energy_meV_per_magnetic_atom": 0}]}, "structure": {"cell": {"a": 6.128, "b": 7.69, "c": 11.645, "beta": 117.86}, "sites": [["Ba", "4e", 0.0266, 0.0043, 0.3029], ["Ba", "4e", 0.3154, 0.6564, 0.575], ["V", "4e", 0.3401, 0.2193, 0.5816], ["O", "4e", 0.142, 0.178, 0.1352], ["O", "4e", 0.2468, 0.174, 0.9268], ["O", "4e", 0.2904, 0.5078, 0.0824], ["O", "4e", 0.3357, 0.7405, 0.3313]], "relaxed_in": "r²SCAN+U (U = 1 eV on V)", "starting_structure": "a calculated one from the Materials Project"}, "ground_state": {"method": "r²SCAN+U", "program": "dft", "energy_above_hull_meV_per_atom": 0}, "notes_on_the_results": {"notes": ["By their coarse meshes of k-points, the list's energies can be several meV off.", "The lowest orders that were compared lie within 1 meV per magnetic atom of each other, so in this method the crystal would order only below about 10 K, if at all, unless other pairs of spins couple more strongly.", "The lowest calculated mixture of competing phases rests on the fitted energy of V, with which that metal's compounds are usually off by 0.1 eV for each of its atoms, and seldom by over 0.3. Alloys and other metal-rich compounds of V are left out in r²SCAN+U, and one of them might lower the mixture.", "The magnetic order is undecided, since the lowest states are too close to rank with confidence. One of them has opposed spins and no net moment, and the values are for another.", "No state is clearly lower than this one, of those found from 14 collinear starts. The list's distances and energies, per V, are from rougher runs with fewer k-points, on the structure relaxed from parallel spins. With the full k-points, and relaxed only where that promised a gain, the best other state lies 0.4 meV per V lower. That is so slight that parallel spins are shown by convention. The gap depends on the order: in r²SCAN+U and on the same k-points, another state, with opposed spins and no net moment, has a gap that is 0.11 eV wider. The list leaves out further states, from −0.2 up.", "The electrons with a U may settle in several states, and this is the lowest that a search found in this cell."]}}